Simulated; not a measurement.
{"formula": "C30H28N2O4S4", "space_group": "P-1", "property": "spin–orbit splittings at the band edges", "method": {"name": "r²SCAN with spin–orbit coupling", "program": "dft", "known_error": "In our tests on 11 semiconductors with no atom heavier than tellurium, r²SCAN's split-off energies were typically 5% under the measured ones (in Carrier and Wei, arXiv:cond-mat/0403409), while its gaps are usually too narrow, and its spin splittings have had only one test against measurement (Sakano et al., arXiv:1205.3005)."}, "notes": ["The bands, and so the gap, were made self-consistent with spin–orbit coupling, with no atom moved.", "The crystal has an inversion, which with time reversal keeps every level twofold, so no band's spins are split.", "Coordinates of k are in the reciprocal axes of the conventional cell."], "caution": "The crystal's structure or ground state is in some doubt; see the notes after the results.", "values": {"r²SCAN_gap_without_the_coupling_eV": 1.28, "r²SCAN_gap_with_the_coupling_eV": 1.28, "valence_top_at": "zone-boundary point k = (0, 0.5, 0)", "conduction_bottom_at": "near k = (0.5, 0.5, 0.33)", "valence_spin_splitting_meV": 0, "valence_spin_splitting_coefficient_α_eV_Å": 0, "conduction_spin_splitting_meV": 0, "conduction_spin_splitting_coefficient_α_eV_Å": 0}, "structure": {"cell": {"a": 5.096, "b": 5.311, "c": 24.919, "alpha": 84.81, "beta": 85.67, "gamma": 83.97}, "sites": [["C", "2i", -0.024, 0.1041, 0.2172], ["C", "2i", 0.0248, 0.8214, 0.436], ["C", "2i", 0.0642, 0.9876, 0.4738], ["C", "2i", 0.1009, 0.6765, 0.7064], ["C", "2i", 0.1171, 0.4297, 0.2605], ["C", "2i", 0.1855, 0.8722, 0.731], ["C", "2i", 0.1887, 0.8477, 0.3886], ["C", "2i", 0.2237, 0.1701, 0.9584], ["C", "2i", 0.2319, 0.4464, 0.1191], ["C", "2i", 0.3855, -0.0055, 0.7013], ["C", "2i", 0.3565, 0.0366, 0.3891], ["C", "2i", 0.3516, 0.3318, 0.1711], ["C", "2i", 0.4517, 0.8869, 0.6525], ["C", "2i", 0.4333, 0.2395, 0.9143], ["C", "2i", 0.5561, 0.4794, 0.9243], ["H", "2i", 0.1204, 0.315, 0.557], ["H", "2i", 0.0732, 0.3299, 0.9638], ["H", "2i", 0.1228, 0.0097, 0.9489], ["H", "2i", 0.1138, 0.3083, 0.1048], ["H", "2i", 0.1856, 0.7378, 0.3541], ["H", "2i", 0.0982, 0.614, 0.128], ["H", "2i", 0.3098, 0.1198, 0.9973], ["H", "2i", 0.3458, 0.2619, 0.8752], ["H", "2i", 0.357, 0.5503, 0.0365], ["H", "2i", 0.4, 0.6374, 0.9279], ["H", "2i", 0.5915, 0.0833, 0.9117], ["H", "2i", 0.48, 0.1508, 0.7137], ["H", "2i", 0.4668, 0.15, 0.1649], ["H", "2i", 0.5189, 0.541, 0.8145], ["O", "2i", 0.0349, 0.0411, 0.8172], ["O", "2i", 0.2491, 0.5982, 0.2689], ["N", "2i", 0.1521, 0.2901, 0.215], ["S", "2i", 0.2658, 0.6355, 0.6457], ["S", "2i", 0.3083, 0.1797, 0.4492]], "relaxed_in": "r²SCAN+rVV10", "starting_structure": "a measured one from the Crystallography Open Database"}, "ground_state": {"method": "r²SCAN+rVV10", "program": "dft", "energy_above_hull_meV_per_atom": 177, "magnetic_order": "none"}, "notes_on_the_results": {"notes": ["Without the coupling, neither edge is a threefold level that lies clear of the other bands, so no split-off energy is given.", "The remaining notes are on the crystal's structure and ground state.", "The crystal's relaxation moved far from the starting structure.", "Its volume ends 10% smaller than in the measured structure from which it began. The calculation leaves out thermal and zero-point expansion.", "In our tests on crystals of molecules, so narrow a gap in r²SCAN+rVV10 was typically 25 to 40% narrower than HSE06's, which may itself be too narrow."]}, "run_times": {"this_property": ["r²SCAN single point, 2 runs (68 atoms): 9 s (25 k-points) and 20 s (64 k-points) on 16 vCPUs (AMD EPYC).", "r²SCAN single point with band energies, 2 runs (68 atoms, 25 k-points): 16 s (bands at 36 k-points) and 22 s (bands at 66 k-points) on 16 vCPUs.", "r²SCAN+SOC single point with band energies (68 atoms, 25 k-points, with a search for the band edges over many further k-points): 41 s on 16 vCPUs (AMD EPYC).", "Together these used 29 vCPU-minutes."]}}